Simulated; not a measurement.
{"formula": "Cu2CdSiTe2Se2", "space_group": "Fmm2", "property": "self-trapping of a carrier as a small polaron", "of": {"carrier": "hole"}, "method": {"name": "r²SCAN+rVV10 supercell at one k-point, searched from several distortions in PBEsol, with the carrier's self-interaction avoided by taking its energy from an orbital of the distorted, neutral cell and its forces from a run with a twentieth of it", "program": "VASP 6.6.1, with our DFT code for the permittivities", "known_error": "In 34 cases in oxides and halides, of which only three were free holes, it agreed with measurement on whether a carrier traps itself."}, "notes": ["A starting distortion around a single atom was calculated for Cu, Te and Se, and for no other element.", "Only a few of the crystal's bonds and sites were distorted, so a trap elsewhere isn't ruled out.", "The values leave out spin–orbit coupling.", "The remaining notes are on the crystal's structure and ground state.", "r²SCAN+rVV10 puts Cu's and Ag's filled d levels too high, so such a compound's gap is typically 0.6 to 1.1 eV too narrow, and can close."], "values": {"trapping_energy_eV": 0.0}, "structure": {"cell": {"a": 8.347, "b": 8.419, "c": 11.27}, "sites": [["Cu", "8b", 0.25, 0.25, 0], ["Cd", "4a", 0, 0, 0.2271], ["Si", "4a", 0, 0, 0.7296], ["Te", "8c", 0, 0.2308, 0.8715], ["Se", "8d", 0.2215, 0, 0.6047]], "relaxed_in": "r²SCAN+rVV10", "starting_structure": "a calculated one from the Open Quantum Materials Database"}, "ground_state": {"method": "r²SCAN+rVV10", "program": "our DFT code", "energy_above_hull_meV_per_atom": 32, "magnetic_order": "none"}, "notes_on_the_results": {"notes": ["The supercell has 48 atoms, and its images lie 11.0 Å apart. In that cell, at one mean-value k-point, away from Γ, VASP relaxed six starting distortions with PBEsol, in which none bound the hole, and then the likeliest of them with r²SCAN+rVV10. In r²SCAN+rVV10, at that k-point, the undistorted cell's highest filled orbital is 56% on Cu, 26% on Te and 16% on Se, counting only what lies within spheres about the atoms.", "No self-trapped hole was found. From the likeliest starting structure it spread too far to count as localised in both functionals, even when the forces that it exerts on the atoms were artificially increased. So the trapping energy is given as 0. A large polaron, wider than the cell, isn't ruled out."]}, "run_times": {"this_property": ["Our DFT code, r²SCAN single point, 2 runs (8 atoms): 12 s (4×4×4 k-mesh) and 23 s (200 k-points) on 4 vCPUs (AMD EPYC).", "Our DFT code, r²SCAN single point with band energies, 3 runs (8 atoms, 128 k-points): from 17 s (bands at 4 k-points) to 46 s (bands at 110 k-points) on 4 vCPUs (AMD EPYC), summing to 83 s.", "Our DFT code, r²SCAN DFPT Γ-point phonons, permittivity and Born charges with their ground state (8 atoms, 200 k-points, further k-points of its own for the field's response): 97 s on 16 vCPUs (AMD EPYC)."]}}